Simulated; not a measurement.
{"formula": "ZrGeO4", "space_group": "I4_1/a", "property": "the elastic constants, and the bulk, shear and Young's moduli", "method": {"name": "small strains, starting from the crystal as relaxed in PBE", "program": "our DFT code", "run_in": "PBE", "as_run": ["Our DFT code strained the relaxed crystal, in PBE."], "in_general": "The cell is strained slightly along each independent direction, its atoms are relaxed, and the elastic constants are read from the stresses, in the ground state's own method and magnetic order. The moduli are Hill's means for a dense polycrystal at 0 K. They say how a perfect crystal gives at first, and nothing of when it yields or breaks. Our DFT code, VASP or ABINIT gives the forces and stresses, and our own scripts fit the constants to them. Outside our DFT code they also relax the atoms, and they correct VASP's stress for its cutoff."}, "notes": ["Our DFT code strained the relaxed crystal, in PBE."], "values": {"bulk_modulus_in_GPa": 202, "shear_modulus_in_GPa": 84, "Young's_modulus_in_GPa": 220}, "structure": {"origin_choice": 2, "cell": {"a": 4.912, "c": 10.698}, "sites": [["Zr", "4a", 0, 0.25, 0.125], ["Ge", "4b", 0, 0.25, 0.625], ["O", "16f", 0.1744, 0.0176, 0.2934]], "relaxed_in": "PBE", "starting_structure": "a measured one from the Crystallography Open Database"}, "notes_on_the_results": {"notes": ["Elastic constants in GPa (atoms relaxed under strains of about 1%, x along a and y in the plane of a and b): C₁₁ = 380, C₁₂ = 161, C₁₃ = 123, C₃₃ = 276, C₄₄ = 65.0, C₆₆ = 92.4, C₁₆ = 20.9.", "A polycrystal, by Hill's mean: bulk modulus 202 GPa, shear modulus 83.6 GPa, Young's modulus 220 GPa, Poisson's ratio 0.32."]}, "run_times": {"this_calculation": ["Our DFT code, PBE relaxation in a fixed cell for the elastic constants, 3 runs (12 atoms, 144 k-points): from 22 s (2 steps) to 31 s (4 steps) on 4 vCPUs (Intel Xeon), summing to 83 s.", "Our DFT code, PBE relaxation in a fixed cell for the elastic constants, 2 runs (12 atoms, 144 k-points, 5 steps): 10 to 17 s each on 16 vCPUs (Intel Xeon).", "Together these used 13 vCPU-minutes."]}}